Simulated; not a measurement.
{"formula": "Ta2AlC", "space_group": "P6_3/mmc", "property": "a first look at the phonon spectrum and its stability", "method": {"name": "harmonic phonons in a learned potential, starting from the crystal as relaxed in r²SCAN", "program": "the learned potential PET-OMat", "settings": {"potential": "PET-OMat"}, "run_in": "PET-OMat", "by_quantity": ["standard entropy: PET-OMat, harmonic, on a structure that the potential relaxed and DFT didn't, at 298 K", "heat capacity: PET-OMat, harmonic, at constant volume, on a structure that the potential relaxed and DFT didn't, at 298 K", "highest phonon at Γ without LO–TO splitting: PET-OMat, harmonic, on a structure that the potential relaxed and DFT didn't"], "in_general": "The potential, and not DFT, relaxes the crystal. Force constants come from moving each atom in a supercell. A potential has no electric fields or spins, so the LO–TO splitting is missing. In PET-MAD, 14 of 217 non-magnetic crystals known at room temperature have imaginary modes, and nine in ten of the stable ones' entropies lie within 8% of measured ones (CRC Handbook; Robie and Hemingway, 1995). The potential gives the forces, and no DFT is run. Our own scripts relax the crystal, and find the force constants and frequencies at the calculated wavevectors. phonopy interpolates, and the scripts sum over its modes."}, "notes": ["Dispersion: every mode's frequency in cm⁻¹ along three lines from Γ, in the reciprocal axes of the conventional cell, up to the wave that doubles the primitive cell. A point with * is interpolated."], "values": {"has_no_imaginary_phonon_by_a_learned_potential": true, "lowest_optical_phonon_at_Γ_(negative_if_imaginary)_by_a_learned_potential_in_cm⁻¹": 59, "highest_phonon_at_Γ_without_the_LO_shift_by_a_learned_potential_in_cm⁻¹": 659, "lowest_phonon_among_the_waves_that_double_the_cell_(negative_if_imaginary)_by_a_learned_potential_in_cm⁻¹": 39, "most_imaginary_phonon_(negative_or_0_if_there_is_none)_by_a_learned_potential_in_cm⁻¹": 0, "top_of_the_phonon_spectrum_by_a_learned_potential_in_cm⁻¹": 680, "mean_phonon_frequency_by_a_learned_potential_in_cm⁻¹": 296, "ratio_of_the_lowest_phonon_gap's_upper_edge_to_its_lower_(1_if_there_is_no_gap)_by_a_learned_potential": 1.26, "zero-point_energy_by_a_learned_potential_in_meV_per_atom": 55.0, "vibrational_entropy_at_298_K_by_a_learned_potential_in_J/(K·mol_of_atoms)": 24.7, "harmonic_heat_capacity_at_298_K_by_a_learned_potential_in_J/(K·mol_of_atoms)": 20.4}, "structure": {"cell": {"a": 3.075, "c": 13.932}, "sites": [["Ta", "4f", "1/3", "2/3", 0.5904], ["Al", "2c", "1/3", "2/3", 0.25], ["C", "2a", 0, 0, 0]], "relaxed_in": "r²SCAN", "starting_structure": "a calculated one from the Materials Project"}, "notes_on_the_results": {"notes": ["Harmonic phonons in the learned potential PET-OMat, which learned PBE, from moving each atom in a supercell at least 10 Å across. The potential itself relaxed the crystal, to 14.54 Å³ per atom, and every value here is for that structure, which DFT didn't relax.", "Stability: no mode is imaginary at the wavevectors that were calculated, and the interpolation finds none between them, though it can miss a weak instability to a uniform strain.", "At Γ the optical modes are at 59 (×2), 88, 117 (×2), 131 (×2), 164, 187 (×2), 188 (×2), 188, 328, 333, 600, 607, 657 (×2) and 659 (×2) cm⁻¹. The whole spectrum's top is 680 cm⁻¹.", "On the zone's boundary, where a wave doubles the cell, the lowest mode at each point is 39 cm⁻¹ at A, 125 cm⁻¹ at L and 126 cm⁻¹ at M. The softest has 93% of its kinetic energy on Ta, and moves the atoms mostly perpendicular to c.", "Branches, with each element's share of their kinetic energy: 16 from 0 to 260 cm⁻¹ (74% Ta, 26% Al); 2 from 327 to 333 cm⁻¹ (95% Al); 2 from 600 to 611 cm⁻¹ (97% C); 4 from 657 to 680 cm⁻¹ (98% C). The widest gap between them spans 267 cm⁻¹. The lowest gap runs from 260 to 327 cm⁻¹, and the frequency of its upper edge is 1.26 times that of its lower edge.", "The mean frequency is 296 cm⁻¹. By element it is 152 for Ta, 244 for Al and 636 for C. At 298 K the root-mean-square displacement along one axis, averaged over all directions, is 0.052 Å for Ta, 0.083 Å for Al and 0.062 Å for C.", "The zero-point energy is 55.0 meV per atom, and the vibrational free energy, with it, is 18 meV per atom at 298 K, −85 at 600 K and −280 at 1000 K. At 298 K the entropy is 24.7 and the heat capacity at constant volume 20.4 J/(K·mol of atoms), which is 82% of 3R. These leave out anharmonicity, thermal expansion and any part of the electrons or spins.", "Along (ζ, 0, 0), ζ = 0: 0 (×3), 59 (×2), 88, 117 (×2), 131 (×2), 164, 187 (×2), 188 (×2), 188, 328, 333, 600, 607, 657 (×2), 659 (×2); ζ = 1/8*: 47, 51, 69, 74, 80, 84, 120, 134, 136, 136, 172, 173, 186, 188, 200, 209, 327, 332, 602, 609, 658, 658, 659, 659; ζ = 1/4*: 71, 88, 95, 103, 125, 128, 136, 140, 150, 159, 165, 186, 187, 188, 226, 233, 328, 331, 603, 610, 660, 661, 663, 664; ζ = 3/8*: 101, 117, 127, 127, 134, 139, 144, 149, 170, 173, 186, 187, 190, 193, 249, 252, 329, 331, 602, 606, 664, 666, 672, 674; ζ = 1/2: 126, 126, 131, 132, 138, 139, 143, 155, 177, 182, 187, 190, 192, 198, 259, 260, 330, 332, 601, 603, 666, 668, 677, 680.", "Along (ζ, ζ, 0), ζ = 0: as above; ζ = 1/6: 73, 104, 105, 117, 130, 132, 143, 148, 153, 163, 165, 190, 193, 196, 230, 236, 328, 331, 604, 611, 662, 663, 664, 666; ζ = 1/4*: 108, 132, 139, 139, 143, 143, 160, 166, 169, 173, 181, 191, 212, 215, 244, 247, 329, 330, 605, 609, 668, 669, 671, 673; ζ = 1/3: 127 (×2), 146 (×2), 151, 155, 171 (×2), 173 (×2), 187, 188, 235, 236, 236 (×2), 330 (×2), 607, 609, 671 (×2), 673 (×2); ζ = 1/2: 126, 126, 131, 132, 138, 139, 143, 155, 177, 182, 187, 190, 192, 198, 259, 260, 330, 332, 601, 603, 666, 668, 677, 680.", "Along (0, 0, ζ), ζ = 0: as above; ζ = 1/8*: 10 (×2), 15, 57 (×2), 85, 118 (×2), 131 (×2), 165, 187 (×2), 188, 188 (×2), 328, 333, 601, 606, 657 (×2), 659 (×2); ζ = 1/4*: 20 (×2), 30, 53 (×2), 79, 120 (×2), 130 (×2), 169, 186, 187 (×2), 188 (×2), 328, 332, 601, 606, 658 (×2), 659 (×2); ζ = 3/8*: 30 (×2), 44, 47 (×2), 69, 123 (×2), 128 (×2), 173, 182, 187 (×2), 188 (×2), 329, 331, 602, 605, 658 (×2), 659 (×2); ζ = 1/2: 39 (×4), 58 (×2), 125 (×4), 178 (×2), 187 (×4), 330 (×2), 604 (×2), 658 (×4)."]}, "run_times": {"this_calculation": ["The learned potential PET-OMat, relaxation, and finite-displacement phonons in a supercell (192 atoms, 48 displacements): 25 s on 4 vCPUs (Intel Xeon).", "phonopy, phonon spectrum and thermal properties from given force constants (8 atoms): 1 s on 4 vCPUs (Intel Xeon).", "phonopy, phonon dispersion from given force constants (8 atoms): 2 s on 4 vCPUs (Intel Xeon).", "Together these used 1.9 vCPU-minutes."]}}